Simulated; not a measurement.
{"formula": "ZnAlAsSe", "space_group": "R3m", "property": "vacancy", "of": {"defect": "Zn vacancy", "charge": 0}, "method": {"name": "r²SCAN supercell, relaxed in a fixed cell", "program": "dft", "known_error": "In 25 pure metals the vacancy's energy was 0.3 eV from the measured one on average and up to 1.1 eV off, and five vacancies other than O's in compounds with a gap were 0.2 to 1.1 eV too low; no alloy or metallic compound was checked, and of magnetic compounds only two oxides, whose O vacancies were 0.3 and 0.9 eV too high."}, "notes": ["It is in a supercell of 64 atoms that repeats every 11.3 Å.", "In the compound the chemical potential of Zn is at most its element's, and wherever it is lower, the vacancy costs less by as much.", "This functional tends to spread holes that may really be localised, with a distortion and a deep level, and no starting structure was made to localise a single one.", "Only the neutral defect was calculated, though in a crystal with a gap a charged one may cost less.", "The remaining notes are on the crystal's structure and ground state.", "The gap in r²SCAN is typically 20 to 30% too narrow, by our tests."], "structure": {"cell": {"a": 4.011, "c": 19.629}, "sites": [["Zn", "3a", 0, 0, 0], ["Al", "3a", 0, 0, 0.496], ["As", "3a", 0, 0, 0.1234], ["Se", "3a", 0, 0, 0.6205]], "relaxed_in": "r²SCAN", "starting_structure": "a calculated one, made by putting other elements into a structure from the Materials Project or the Crystallography Open Database and relaxing it with the learned potential PET-OMat"}, "values": {"formation_energy_with_its_atom_put_in_its_element_eV": 3.07, "the_same_with_no_atom_moved_eV": 3.38, "element_as": "hcp Zn (space group P6_3/mmc)", "change_of_net_moment_muB": null}, "ground_state": {"method": "r²SCAN", "program": "dft", "energy_above_hull_meV_per_atom": 1, "magnetic_order": "none"}, "notes_on_the_results": {"notes": ["Relaxing moves the nearest atoms: 1 As by 0.18 Å outwards; 3 Se by 0.12 Å inwards.", "It has a moment of 0.94 μB. This cell's electrons don't divide between the spins in whole numbers, as a lone defect's would, so its moment is unsure. The crystal's gap in r²SCAN is 2.00 eV, and the vacancy leaves 1.0 empty states in it, about 0.7 eV above the valence band, and 1.0 holes in the valence band or near it. Electrons or holes crowd the band of so small a cell, and an estimate of that, 0.06 eV, has been taken off the energy.", "A learned potential (PET-OMat) gave DFT its first guess, and found no other low minimum by pushing the atoms around this vacancy. Two further starting structures for DFT had a new bond between two of the vacancy's anions. Those gave no clearly lower form. Also relaxed: the same site from a starting structure with bonded anions, 0.89 eV higher (its largest move is Se's 1.13 Å and its shortest new contact is As–Se at 2.58 Å); the same site from a starting structure with bonded anions, 1.30 eV higher (its largest move is Se's 0.78 Å and its shortest new contact is Se–Se at 2.47 Å)."]}, "run_times": {"this_property": ["The learned potential PET-OMat, relaxations of a supercell with a vacancy (63 atoms, 1 defect position): 27 s on 16 vCPUs (AMD EPYC).", "r²SCAN relaxation in a fixed cell, 5 runs (4 k-points): from 20 s (63 atoms, 5 steps) to 34 s (63 atoms, 8 steps) on 16 vCPUs (AMD EPYC), summing to 2.2 min.", "r²SCAN single point, 8 runs (63 atoms, spin-polarised): from 18 s (4 k-points) to 71 s (3×3×3 k-mesh) on 16 vCPUs (AMD EPYC), summing to 3.8 min.", "r²SCAN single point, 2 runs (4 atoms): 8 s (432 k-points) and 14 s (64 k-points) on 4 vCPUs (AMD EPYC).", "Together these used 1.8 vCPU-hours.", "Its runs, timed or not, include those on the perfect crystal, but not any shared ones behind its element's energy."]}}